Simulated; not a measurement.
{"formula": "Ni2Pt9In", "space_group": "P4/mmm", "property": "orbital make-up of the electronic states", "method": {"name": "r²SCAN, with Löwdin's projections of the states", "program": "our DFT code", "known_error": "In our tests on 61 crystals, our DFT code and VASP agreed within 0.05 eV on a centre and 1 point on a share nine times in ten, but another choice of orbitals often changes a share by 10 to 60% of itself, and typically moves a centre by 0.1 eV, or by 0.3 for an early metal's d and 0.7 for a metal's p."}, "notes": ["Our DFT code projects the states on free atoms' orbitals, made orthogonal by Löwdin's method, and our own script averages over energy, so counts and shares are approximate.", "A shell's centre is the mean energy of the middle 80% of its filled states, over all its element's atoms, and its marks are the means around their 10% and 90% points. Its count includes its share of the bonds, so a formally empty shell has one too.", "Energies are from the Fermi level, and states are counted down to −12 eV, or −17 for In 5s and In 5p. A shell may have gaps between its marks, so its centre is a mean and needn't be a level. Weight in a distant band can pull a mark far out, and the centre too.", "Densities of states are of both spins, and are converged to about 5%, except beside narrow peaks and in dips. Those at the Fermi level are averaged over about 0.1 eV, so beside a steep edge they take in its tail.", "The rest of the states lies in shells that aren't named, such as most elements' outer s, or in no orbital, as between the atoms. Most metals' empty p shells aren't projected on, so their neighbours' counts and shares take in part of that weight.", "These states are calculated without spin–orbit coupling, which would split In 5p and Pt 5d.", "The remaining notes are on the crystal's structure and ground state.", "r²SCAN can give a metal moments that are too large, or that the real one lacks, and can choose the wrong order."], "structure": {"cell": {"a": 3.908, "c": 11.72}, "sites": [["Ni", "2g", 0, 0, 0.3403], ["Pt", "1c", 0.5, 0.5, 0], ["Pt", "2e", 0, 0.5, 0.5], ["Pt", "2h", 0.5, 0.5, 0.3384], ["Pt", "4i", 0, 0.5, 0.1776], ["In", "1a", 0, 0, 0]], "relaxed_in": "r²SCAN", "starting_structure": "a calculated one from the Alexandria database"}, "values": {"filled_shells": {"Ni 3d": {"electrons_per_atom": 8.7, "centre_eV": -1.93, "lower_mark_eV": -4.1, "upper_mark_eV": -0.4}, "Pt 5d": {"electrons_per_atom": 9.0, "centre_eV": -3.48, "lower_mark_eV": -6.0, "upper_mark_eV": -0.9}, "In 5s": {"electrons_per_atom": 1.1, "centre_eV": -6.92, "lower_mark_eV": -9.5, "upper_mark_eV": -1.2}, "In 5p": {"electrons_per_atom": 2.1, "centre_eV": -4.88, "lower_mark_eV": -7.9, "upper_mark_eV": -1.6}}, "states_at_the_fermi_level_per_eV_per_atom": 1.06, "mean_states_per_eV_per_atom_in_ranges_from_the_fermi_level": {"−1.5 to 0 eV": 1.29, "−0.3 to 0 eV": 1.09, "0 to 0.3 eV": 1.0, "0 to 1.5 eV": 0.52}, "shares_at_the_fermi_level_percent": {"Pt 5d": 66, "Ni 3d": 27, "In 5p": 1, "In 5s": 1, "the rest": 5}, "states_at_the_fermi_level_per_eV_per_atom_of_its_element": {"Ni 3d": 1.72, "Pt 5d": 0.93, "In 5s": 0.11, "In 5p": 0.12}}, "ground_state": {"method": "r²SCAN", "program": "our DFT code", "energy_above_hull_meV_per_atom": 24, "magnetic_order": "antiferromagnetic"}, "notes_on_the_results": {"notes": ["Within 1.5 eV of the Fermi level the density of states, per eV and atom and averaged over about 0.1 eV, is highest (1.60) at −1.40 eV. Within 1.5 eV of the Fermi level it is lowest (0.13) at the upper end of that range."]}, "run_times": {"this_property": ["Our DFT code, r²SCAN single point with density of states (24 atoms, 7×7×7 k-mesh, 12×12×12 k-mesh for the density of states, spin-polarised): 3.7 min on 16 vCPUs (AMD EPYC)."]}}